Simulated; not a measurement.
{"formula": "LaAg2GaAl", "space_group": "P4/nmm", "property": "optical response and colour of a metal", "method": {"name": "r²SCAN", "program": "dft", "known_error": "In our tests on 21 metals, its reflectance near 633 nm missed the measured one by 4 percentage points in the median, but by 19 to 28 in copper, TiN and AuAl₂, and in an earlier test by 38 in VN."}, "notes": ["The spectrum is that of independent particles, without local fields or spin–orbit coupling. The free electrons' damping isn't calculated, but taken as 0.1 eV. The transitions between bands are smeared by 0.1 eV, and their lifetimes, which would smooth peaks and dips, are left out.", "A reflectance is a flat surface's at normal incidence, and the colour is that of its mirror reflection in daylight. They and ε are means over polarisations. The film is free-standing and has that mean ε, and the sunlight is AM1.5G. The sphere is far smaller than the wavelength, and a value for a range is a mean over photon energy. The dip is the lowest clear local minimum from 390 to 750 nm, and its place is only rough.", "r²SCAN puts the filled d bands of Ag too high, so any transitions from them begin too low, in a true metal by some tenths of an eV. r²SCAN misplaces the f levels of La, so the transitions from or to them are unreliable.", "The lowest plasmon is taken as the first energy at which ε₁ rises through zero with an ε₂ under 2, or under 5 if that zero is sharp. The strongest peak of energy loss can lie far higher. Over 8 eV ε₁ often grazes zero, so the plasmon can be many eV wide, and another zero could have counted. Its energy hasn't been tested against measurement."], "structure": {"origin_choice": 2, "cell": {"a": 4.492, "c": 10.564}, "sites": [["La", "2c", 0.25, 0.25, 0.2572], ["Ag", "2a", 0.75, 0.25, 0], ["Ag", "2c", 0.25, 0.25, 0.6304], ["Ga", "2b", 0.75, 0.25, 0.5], ["Al", "2c", 0.25, 0.25, 0.8719]], "relaxed_in": "r²SCAN", "starting_structure": "a calculated one from the Open Quantum Materials Database"}, "values": {"unscreened_plasma_energy_of_free_electrons_eV": 4.78, "least_unscreened_plasma_energy_over_polarisations_eV": 3.76, "polarisation_of_plasmon_and_onset": "across c", "lowest_plasmon_eV": 11.76, "interband_onset_eV": null, "reflectance_percent": {"450 nm": 50, "550 nm": 57, "633 nm": 60, "650 nm": 62}, "permittivity_at_633_nm": {"ε1": -8.3, "ε2": 13}, "dip_in_reflectance": {"wavelength_nm": 400, "reflectance_percent": 35}, "interband_ε2": {"0.5 eV": 73, "0.75 eV": 44, "1 eV": 28, "1.25 eV": 23, "1.5 eV": 20, "2 eV": 13, "3 eV": 6.7, "5 eV": 7.4}, "plasmonic_quality_−ε1/ε2_at_633_nm": 0.62, "colour_CIELAB": {"L*": 80, "a*": -2, "b*": 8, "C*": 8}, "sunlight_absorbed_by_an_opaque_piece_percent": 36, "daylight_through_a_10_nm_film_percent": 34, "width_of_hyperbolic_range_eV": 0.0, "absorption_of_a_small_sphere_in_water_um2_per_um3": {"400 to 700 nm": 27, "700 to 1350 nm": 5.4}, "mean_interband_ε2_from_800_to_2500_nm": 34}, "ground_state": {"method": "r²SCAN", "program": "dft", "energy_above_hull_meV_per_atom": 74, "magnetic_order": "none"}, "notes_on_the_results": {"notes": ["The free electrons' plasma energy is 4.78 eV (5.2 across c and 3.8 along c). The plasmon is given for light polarised across c, where the crystal conducts best. That polarisation's ε₁ first rises through zero at 3.07 eV, but with an ε₂ of 6.3 that is too damped to count as a plasmon. The lowest zero that is sharp, or has little loss, is the plasmon at 11.76 eV.", "Up to 8 eV, the mean ε₂ of the transitions between bands has a local peak of 9.7 at 3.8 eV. For light polarised across c, the ε₂ of the transitions between bands is already over 1 at 0.3 eV, the lowest energy that is looked at, so no onset is given. A clear window, in which it stays under 1 just above the plasmon, is looked for only where the plasmon lies under 5 eV.", "At 633 nm, by axis, ε is −11 + 16i across c and −3.0 + 8.4i along c. Depending on the polarisation, it reflects 66% across c and 48% along c, a contrast of 18 points.", "Between 0.5 and 5 eV, a small sphere of it in water absorbs with its most prominent peak at 2.84 eV, where its cross-section for each volume is 47 μm² per μm³ and ε is −3.0 + 5.4i for the polarisation that absorbs most. By 5 eV that cross-section has risen further, to 70. The sphere's plasmon needs ε₁ near −3.5 and a small ε₂.", "From 2.75 eV to 3.06 eV, ε₁ is negative for one polarisation and positive for another, and that is the widest of several such stretches. But to count as hyperbolic it has to be larger in size than ε₂ in both, and no such range is 0.05 eV wide. Within that stretch it comes nearest at 2.97 eV, where ε is −1.1 + 5.6i across c and 1.6 + 8.5i along c."]}, "run_times": {"this_property": ["r²SCAN single point with independent-particle optics (10 atoms, 294 k-points, 147-point k-mesh for the optics, 153 bands, k·p interpolation between the k-points): 1.7 min on 4 vCPUs (AMD EPYC)."]}}